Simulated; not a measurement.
{"formula": "LaSiO3F", "space_group": "P-62c", "property": "surface energy and band edges", "of": {"face": "(1 1 -2 2)", "terminations": ["half a plane of O, with O at 0.37 Å beneath it as cut", "half a plane of O, with F at 0.23 Å beneath it as cut"]}, "method": {"name": "r²SCAN on a slab", "program": "dft"}, "notes": ["The cut leaves half of one plane on each side, and a face that ends in a whole plane can have very different values.", "The slab's two sides differ, so its energy and stress are their means, and any pair of numbers is in the order of the terminations.", "The slab is bare and stoichiometric. A learned potential (PET-OMat) chose its cut.", "The remaining notes are on the crystal's structure and ground state.", "The gap in r²SCAN is typically 20 to 30% too narrow, by our tests."], "caution": "Some of these results are doubtful; see the notes after them.", "values": {"mean_surface_energy_J_per_m2": null, "ionisation_energy_eV": null, "electron_affinity_eV": null}, "structure": {"cell": {"a": 7.082, "c": 10.892}, "sites": [["La", "6g", 0.3558, 0, 0], ["Si", "6h", 0.0468, 0.7751, 0.25], ["O", "6h", 0.2351, 0.0414, 0.25], ["O", "12i", 0.0772, 0.6815, 0.1232], ["F", "2a", 0, 0, 0], ["F", "4f", "1/3", "2/3", 0.5749]], "relaxed_in": "r²SCAN", "starting_structure": "a measured one from the Crystallography Open Database", "slab": {"atoms": 216, "thickness_A": 17.8, "surface_cell": {"a": 12.27, "b": 12.99, "gamma": 90.0}}}, "ground_state": {"method": "r²SCAN", "program": "dft", "energy_above_hull_meV_per_atom": 0, "magnetic_order": "none"}, "notes_on_the_results": {"notes": ["As cut, the slab has an electric field inside, from a polar cut or from charge that passes between its sides, and it wasn't relaxed. Another termination of this face needn't have one. Such a field tilts a slab's levels, and makes its energy depend on its thickness. So its figures are unreliable, and none is given as a value.", "The cut breaks 11.3 La–O (2.48 to 2.91 Å), 3.8 La–F (2.43 to 2.52 Å) and 2.5 Si–O (1.67 to 1.68 Å) bonds per nm², for the two new faces together."], "on_the_method": {"known_error": "None applies, since it gives no value."}}, "run_times": {"this_property": ["The learned potential PET-OMat, first guess at the structure, which DFT may not use (36 atoms): 10 s on 4 vCPUs (Intel Xeon).", "The learned potential PET-OMat, screening and relaxations of candidate slabs, 6 runs: from 17 s (at most 128 atoms) to 13 min (at most 200 atoms, 7 faces) on 16 vCPUs, summing to 32 min.", "r²SCAN relaxation in a fixed cell (72 atoms, 6 k-points, cell with vacuum, 7 steps): 3.2 min on 4 vCPUs (Intel Xeon 6975P-C).", "r²SCAN relaxation in a fixed cell (144 atoms, 4 k-points, cell with vacuum, 7 steps): 9 s on one H100 GPU.", "r²SCAN single point, 4 runs: from 22 s (36 atoms, 24 k-points) to 2.0 min (36 atoms, 36 k-points) on 4 vCPUs (AMD EPYC), summing to 3.5 min.", "r²SCAN single point (144 atoms, 4 k-points, cell with vacuum): 64 s on 16 vCPUs (AMD EPYC).", "r²SCAN relaxation in a fixed cell, 4 runs (cell with vacuum): from 63 s (108 atoms, 6 k-points, 8 steps) to 4.5 min (216 atoms, 4 k-points, 7 steps) on 16 vCPUs (AMD EPYC), summing to 9.8 min.", "r²SCAN single point, 18 runs: from 17 s (108 atoms, 2 k-points, cell with vacuum) to 13 min (180 atoms, 32 k-points, cell with vacuum) on 16 vCPUs (AMD EPYC), summing to 64 min.", "r²SCAN single point (36 atoms, 30 k-points): 45 s on 4 vCPUs (AMD EPYC).", "r²SCAN single point with band energies, 3 runs (cell with vacuum): from 97 s (108 atoms, 6 k-points, bands at 14 k-points) to 7.8 min (216 atoms, 4 k-points, bands at 12 k-points) on 16 vCPUs (AMD EPYC), summing to 15 min.", "r²SCAN single point with band energies (36 atoms, 18 k-points, bands at 1 k-point): 15 s on 4 vCPUs (AMD EPYC).", "HSE06 single point (36 atoms, 18 k-points): 26 s on 16 vCPUs (AMD EPYC).", "HSE06 single point, 2 runs (cell with vacuum): 85 s (72 atoms, 4 k-points) and 87 s (108 atoms, 2 k-points) on 16 vCPUs (AMD EPYC).", "Together these used 34 vCPU-hours and 9 s of an H100.", "These runs were for 7 cuts of its faces together."]}}